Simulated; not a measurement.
{"formula": "Sr6NbO8", "space_group": "Fm-3m", "property": "refractive index and optical absorption", "method": {"name": "r²SCAN by independent particles, moved to HSE06's gap, without excitons, local fields, phonons or spin–orbit coupling", "program": "dft", "known_error": "We have no test on magnets, and in our tests on 54 other crystals with direct gaps over 1.2 eV, it missed the refractive index measured below the gap by 3% on average."}, "notes": ["The onsets share the error of HSE06's gap. In our one test on a magnet of a 4d or 5d metal HSE06's gap was about 2 eV wider than the measured one, and in 44 magnetic insulators of 3d metals it missed by 0.7 eV on average.", "The remaining notes are on the crystal's structure and ground state.", "r²SCAN can choose the wrong magnetic order, or give one to a crystal that really has none."], "caution": "Some of these results are doubtful; see the notes after them.", "values": {"refractive_index_at_long_wavelengths": 1.96, "electronic_permittivity": 3.83, "refractive_index_at_589_nm": 1.96, "abbe_number": null, "onset_of_direct_absorption_at_1_per_μm_eV": 1.49, "onset_above_band_gap_eV": 0.16, "onset_of_direct_absorption_at_10_per_μm_eV": 2.03, "direct_absorption_at_589_nm_per_μm": 14, "efficiency_of_an_ideal_solar_cell_0.5_μm_thick_by_direct_absorption_percent": 24.4}, "structure": {"cell": {"a": 10.1}, "sites": [["Sr", "24d", 0, 0.25, 0.25], ["Nb", "4a", 0, 0, 0], ["O", "8c", 0.25, 0.25, 0.25], ["O", "24e", 0.2092, 0, 0]], "relaxed_in": "r²SCAN", "starting_structure": "a calculated one from the Alexandria database"}, "ground_state": {"method": "r²SCAN", "program": "dft", "energy_above_hull_meV_per_atom": 65, "magnetic_order": "antiferromagnetic"}, "notes_on_the_results": {"notes": ["Every transition is moved up by 0.97 eV, which makes the least direct gap 1.43 eV, as in HSE06. The band gap in HSE06 is 1.33 eV, and without phonons nothing is absorbed between the two.", "The transition across r²SCAN's least direct gap is forbidden or nearly so: its Kane energy 2|p|²/m is under 0.01 eV. No transition at that point up to 3.0 eV higher has a mean Kane energy of 1 eV.", "Some polarisation reaches 1 per μm at 1.44 eV, and at 1.55 eV all of them do, a spread of 0.10 eV.", "Up to 8 eV, the mean ε₂, smoothed, has peaks of 0.74 at 1.7 eV, 2.1 at 2.1 eV, 0.63 at 3.3 eV and 3.4 at 6.4 eV.", "Light of 589 nm lies above the direct gap, so the index there is the real part of a complex one, which we haven't tested and which can change fast with the wavelength. The mean index doesn't rise from 656 nm to 486, where it is 2.17 and 1.73, so it has no Abbe number.", "Sunlight (AM1.5G) offers 35.2 mA/cm² above the band gap of 1.33 eV, of which a film 500 nm thick on a mirror, with no reflection at its front, absorbs 25.8 by direct transitions. With only the radiative loss of a perfect absorber with that gap, a film's efficiency would be 24.4%. That is as uncertain as the absorption near the edge.", "The shift exceeds the gap that it corrects, so the strength of the absorption near the edge is uncertain. Where that absorption is strong, the index is uncertain too, even at long wavelengths. In a magnet one shift for all transitions is crude, and those within an ion's own shell, which colour many such crystals, are missing. Its magnetic order, with its orbitals, has less symmetry than the given structure, and so adds to any difference between polarisations. Domains, or warmth, would average that part out.", "The order of its spins splits polarisations that the given structure makes alike, so the spread of the onsets is unsure, and the birefringence may owe something to that order.", "HSE06 can hold up moments and open a false gap in a compound of a 4d or 5d metal that is really a metal, as many ruthenates and molybdates are.", "The remaining notes are on the crystal's structure and ground state.", "A distortion to a lower symmetry strains the crystal by up to 0.6% and shifts atoms by up to 0.07 Å, which is averaged out in the structure that is given.", "Without a U, the gap in r²SCAN of a compound with moments on an open d shell can be several times too narrow."]}, "run_times": {"this_property": ["HSE06 single point with band energies (30 atoms, 16 k-points, bands at 4 k-points, spin-polarised): 66 s on 16 vCPUs (AMD EPYC).", "r²SCAN single point with independent-particle optics, 2 runs (30 atoms, 72 k-points, spin-polarised): 59 s (1 k-point for the optics, 106 empty bands) and 36 min (173 empty bands) on 16 vCPUs (AMD EPYC).", "Together these used 10 vCPU-hours."]}}